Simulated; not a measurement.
{"defect": "a dangling bond on Si, backed by three Si (a model of the Pb1 centre)", "passivant": "As in place of the Si", "place": "1.1 Å into the Si from interface 2, Si(001) under Si₄O₅N₂", "stack": "Si₄O₅N₂ on Si(001)", "series": ["one dangling bond's passivants (at H122, a dangling bond on Si, backed by three Si (a model of the Pb1 centre)) in a stack of Si₄O₅N₂ on Si(001), by the passivant", "As in place of the Si on the dangling bonds in a stack of Si₄O₅N₂ on Si(001)"], "model": "The clean cell has 236 atoms and is 11.5 × 11.5 Å in the plane. It repeats 18 Å of Si and 11 Å of amorphous Si₄O₅N₂, with no vacuum. In the plane the Si has r²SCAN's lattice constant (a = 5.444 Å). The film is one small, fully bonded network of about 2.4 g/cm³, which stands in for the glass. The channel's atoms with one, two and three bonds to O or N number 4, 4 and 1 at interface 1, and 4, 5 and 3 at interface 2. The cell is one of 48 networks that were annealed by switching bonds under a model of springs, with six H atoms on chosen sorts of site. The learned potential PET-MAD relaxed the lowest, and r²SCAN chose among eight for a low energy, a clean gap, a small field in the channel and a usual density. The cell was aged until 47 anneals and pushes with PET-MAD proposed nothing that r²SCAN put 0.01 eV lower. r²SCAN then relaxed its atoms and its period. A real interface has many local structures, and this is only one.", "method": "Plane-wave PAW DFT in our DFT code, with waves that fade out about a cutoff of 510 eV and end at 561, the one k-point (¼, ¼, ¼) and 0.01 eV of Gaussian smearing. The meta-GGA r²SCAN and the screened hybrid HSE06 each relaxed all the atoms, at a fixed lattice. The learned potential PET-MAD, which knows no charge, relaxed 11 starts of the bare defect and 16 with the passivant, and proposed their forms. Rough neutral single points, and then the relaxed states' orbitals, suggested which charges could be stable with the Fermi level between about -1.6 and 2.7 eV on HSE06's scale below. No charge past ±4 was tried, nor past ±2 in a cell that differs from the clean one only by an O atom or an added H. r²SCAN relaxed the likeliest forms, and any that were built by rule, with the charge +1, 0 or −1 when bare and +2, +1 or 0 with the passivant. HSE06 relaxed the lowest of them, and further starts. Each charge's lowest state was then solved again with a free spin and a search for lower electronic states. A charge counts only if it stays at the defect, and its periodic images are removed by this study's own solution of Komsa and Pasquarello's model for layered dielectrics. The single points are only of the charges that HSE06 holds. So small a cell can't show a shallow level. A layer's band edges are calculated apart, in the same functional on a k-mesh, and lined up by the potential at its inner atoms. They are the bulk material's, and lack a thin layer's confinement, though a monolayer's are those of the lone sheet. A crystal's have r²SCAN's shift from spin–orbit coupling, which nothing else has, and a glass's lie in the tails of its bands. No energy has vibrations or temperature.", "known_errors": "Against 10 measured activation energies of H₂'s reaction with dangling bonds and of the H's loss, with zero-point terms, HSE06 was 0.35 eV off on average (16% of their size). That missed our marks, but beat predicting no change between like cases. The others' mean misses were: HISS 0.36 eV (17%), r²SCAN 0.39 eV (18%). At the Si and Ge of a channel, its barriers counted from H₂ in the gas were on average 0.33 eV too low (21%), and its energies to free an H atom 0.48 eV too high (18%). Some of the measured barriers count from H₂ dissolved in the oxide, which could move that first error by 0.1 eV (6%) either way. Those are all in Si, SiGe, SiC or SiO₂, and no other material's, passivant's or step's energy was checked. r²SCAN's anharmonic X–H stretches were on average 2.6% from 12 measured ones, some of them on free surfaces. That failed our check, as it did no better between like cases than predicting no change. Against 10 measured levels of dangling bonds at Si and SiC under SiO₂, HSE06 was 0.58 eV off on average (28% of the gap). That failed our check, as it did no better between like cases than predicting no change. On Si its +1/0 levels were on average 0.31 eV too low (28%), and its 0/−1 levels 0.13 eV too high (12%). On SiC those of a C adatom over a second-layer C, which may not be the measured centre, were 2.01 eV too high (62%). Against 46 measured levels of main-group defects in bulk crystals, placed in the middle of such stacks' channels, HSE06 gave a value for 43, and was 0.13 eV off on average (7% of the gap). That missed our marks, but beat predicting no change between like cases. Against 24 measured levels of transition metals placed likewise, HSE06 was 0.18 eV off on average (13% of the gap). That passed our check. Against 9 measured levels in insulators, which are less surely assigned, HSE06 gave a value for 7, and was 0.54 eV off on average (8% of the insulator's calculated gap), mostly too low. That missed our marks, but beat predicting no change between like cases. Against 36 measured valence offsets at insulators, HSE06 was 0.73 eV off on average (36% of their size), mostly too low. That missed our marks, but beat predicting no change between like cases. HSE06's isotropic hyperfine couplings were a median of 22% from 9 measured ones. That missed our marks, but beat predicting no change between like cases. A 4×4 k-mesh moved r²SCAN's formation energies of seven defects by up to 0.03 eV (about 1%) in a stack on Si that is 12 Å wide, and a Si vacancy's by 0.18 eV (about 5%) in one of 11 Å. The search for forms had one round unless the method says two, and it can miss a lower one, above all in a glass. After one round, a harder search put some charge over 0.1 eV lower in r²SCAN in 18 of 70 random defects, by 0.55 eV on average (19% of those formation energies) and up to 1.3. After two, a third round did so in 8 of 50 others, by 0.47 eV on average (23% of those formation energies) and up to 1.0. A state with fewer than two unpaired electrons had our DFT code's light search for lower electronic states, and its standard one lowered none of 180 such states. In 139 defects, VASP's r²SCAN levels on the same structures differed by 0.02 eV on average (0.8% of the first layer's HSE06 gap). In 73 cases drawn at random, a wider search from another seed found a passivated form over 0.1 eV lower in r²SCAN for 21, by up to 3.44 eV (74% of its binding energy). In 69 cases, VASP's r²SCAN binding energy on the same structures differed by 0.03 eV on average (0.5%).", "notes": ["Where a charge has rebonded, that goes into its binding and reaction energies too.", "At a level outside the gap of Si, one of the two charges would in time give its carrier to those bands. It stays at the defect here, since this thin cell's gap is wider or its own atoms hold it.", "With the passivant: In HSE06's charge +2 every held start rebonded, so that the defect left the site at which it was made, or spread into the glass. A level to a charge that stayed includes that rearrangement, which needn't be undone when the carrier returns."], "conventions": "Edges, levels and orbitals count from each functional's own valence edge of Si, where that layer comes nearest to the bare defect. A built-in field makes that edge vary with depth, which moves any energy that changes the charge. A binding energy is what it takes to remove the passivant, and a reaction energy is negative where passivation gives energy off. A solid element has its r²SCAN structure, with rVV10 for As, a dense k-mesh, and no spin unless it's Cr, Mn, Fe, Co or Ni. An energy at an edge or at mid-gap has the Fermi level there in Si, and each defect in its lowest held charge. Atoms keep their numbers in the clean stack, added ones follow those, and z runs across the layers. Each near atom is at its periodic image nearest the defect, so a bond may cross the cell's edge. An IAO charge is an atom's charge in our DFT code's intrinsic atomic orbitals.", "band_edges_eV": {"HSE06": {"Si": {"valence": 0.0, "conduction": 1.13}, "amorphous Si₄O₅N₂": {"valence": -2.21, "conduction": 3.79}}, "HISS": {"Si": {"valence": 0.0, "conduction": 1.41}, "amorphous Si₄O₅N₂": {"valence": -2.54, "conduction": 4.32}}, "TASK": {"Si": {"valence": 0.0, "conduction": 1.0}, "amorphous Si₄O₅N₂": {"valence": -2.13, "conduction": 4.49}}, "r²SCAN": {"Si": {"valence": 0.0, "conduction": 0.76}, "amorphous Si₄O₅N₂": {"valence": -1.8, "conduction": 3.23}}, "G₀W₀ from HSE06, in the bulk crystal, on HSE06's scale, with no like correction to the defect's levels": {"known_error": "G₀W₀'s edges aren't shown to be better than the hybrids'. It has no vertex terms or vibrations, its gap of Si is 1.41 eV, or 26% over the 1.12 measured at room temperature, and a start from r²SCAN made seven crystals' gaps 6 to 15% narrower.", "Si": {"valence": -0.55, "conduction": 0.86}}}, "reaction_energy_at_mid-gap_eV": {"exchanging atoms with grey As and Si": {"HSE06": -1.4, "HISS": -1.49, "r²SCAN": -1.35}}, "effect on the gap of Si": {"bare, it has a deep level in the gap; with the passivant, it is neutral across the gap": ["HSE06", "HISS", "TASK"], "bare, it is neutral across the gap; with the passivant, it is neutral across the gap": ["r²SCAN"]}, "lowest_held_charges_as_the_Fermi_level_rises_through_that_gap": {"bare": {"HSE06": ["+1", "0"], "HISS": ["+1", "0"], "TASK": ["0", "−1"], "r²SCAN": ["0"]}, "passivated": {"HSE06": ["0"], "HISS": ["0"], "TASK": ["0"], "r²SCAN": ["0"]}}, "charge_transition_levels_eV": {"bare": {"+1/0": {"HSE06": 0.13, "HISS": 0.22, "TASK": -0.18, "r²SCAN": -0.15}, "0/−1": {"HSE06": 1.13, "HISS": 1.47, "TASK": 0.98, "r²SCAN": 0.88}}, "passivated": {"+2/0": {"HSE06": -0.6, "HISS": -0.46, "TASK": -1.06}, "+1/0, which are never the lowest together in HSE06": {"HSE06": -0.87, "HISS": -0.65, "TASK": -1.34, "r²SCAN": -1.06}}}, "agreement_of_the_functionals": {"all_give_the_reaction_with_the_elements_one_sign": true}, "bare_at_mid-gap_in_HSE06": [{"charge": "0", "net_spin_moment_mu_B": 1, "atoms": [{"atom": "Si2", "bonds_angstrom": {"Si10": 2.317, "Si11": 2.323, "Si3": 2.325}, "bond_angles_degrees": [105.4, 107.0, 115.4], "iao_charge": -0.07, "iao_charge_in_the_clean_stack": 0.04}], "largest_move_of_a_host_atom_angstrom": {"within 5 Å": 0.08, "beyond": 0.15}, "hirshfeld_spins": {"Si2": 0.56}, "hyperfine_couplings_MHz": [{"atom": "Si2", "isotope": "Si-29", "isotropic": -356.7, "principal_values": [-499.3, -286.6, -284.4]}, {"atom": "Si23", "isotope": "Si-29", "isotropic": -32.0, "principal_values": [-38.1, -30.1, -27.7]}, {"atom": "Si22", "isotope": "Si-29", "isotropic": -23.8, "principal_values": [-32.9, -19.4, -19.0]}, {"atom": "Si3", "isotope": "Si-29", "isotropic": -20.6, "principal_values": [-28.6, -17.8, -15.4]}], "localised_orbitals": [{"eV": -0.15, "spin": "up", "filling": 1.0, "share_on_the_near_atoms": 0.67, "largest_shares": {"Si10": 0.06, "Si11": 0.05}}], "included_correction_for_periodic_images_eV": 0.0}], "passivated_in_HSE06": [{"charge": "+2", "net_spin_moment_mu_B": 0, "atoms": [{"atom": "As237", "bonds_angstrom": {"O233": 2.155, "Si10": 2.403, "Si11": 2.405}, "bond_angles_degrees": [95.8, 103.6, 106.3], "iao_charge": 0.3}], "new_bonds_angstrom": {"Si3–O221": 1.73, "Si10–As237": 2.4, "Si11–As237": 2.4, "O233–As237": 2.16}, "largest_move_of_a_host_atom_angstrom": {"within 5 Å": 1.24, "beyond": 0.59}, "localised_orbitals": [{"eV": 0.41, "spin": "both", "filling": 0.0, "largest_shares": {"As237": 0.41, "O233": 0.1}}], "included_correction_for_periodic_images_eV": 0.34}, {"charge": "+1", "net_spin_moment_mu_B": 1, "atoms": [{"atom": "As237", "bonds_angstrom": {"Si10": 2.347, "Si11": 2.364}, "bond_angles_degrees": [106.0], "iao_charge": -0.06}], "new_bonds_angstrom": {"Si3–O221": 1.74, "Si10–As237": 2.35, "Si11–As237": 2.36}, "largest_move_of_a_host_atom_angstrom": {"within 5 Å": 1.23, "beyond": 0.52}, "hirshfeld_spins": {"As237": 0.64}, "hyperfine_couplings_MHz": [{"atom": "As237", "isotope": "As-75", "isotropic": -4.2, "principal_values": [-243.4, -240.3, 471.3]}, {"atom": "O233", "isotope": "O-17", "isotropic": -65.0, "principal_values": [-75.0, -60.0, -59.9]}, {"atom": "Si22", "isotope": "Si-29", "isotropic": -38.6, "principal_values": [-45.9, -35.7, -34.3]}, {"atom": "Si11", "isotope": "Si-29", "isotropic": 24.7, "principal_values": [22.5, 24.6, 27.1]}], "localised_orbitals": [{"eV": -0.54, "spin": "up", "filling": 1.0, "largest_shares": {"As237": 0.2, "Si22": 0.04, "Si10": 0.03}}, {"eV": 1.06, "spin": "down", "filling": 0.0, "share_on_the_near_atoms": 0.6, "largest_shares": {"As237": 0.36}}], "included_correction_for_periodic_images_eV": 0.08}, {"charge": "0", "net_spin_moment_mu_B": 0, "atoms": [{"atom": "As237", "bonds_angstrom": {"Si3": 2.344, "Si10": 2.388, "Si11": 2.402}, "bond_angles_degrees": [97.8, 99.7, 105.7], "iao_charge": -0.19}], "new_bonds_angstrom": {"Si3–As237": 2.34, "Si10–As237": 2.39, "Si11–As237": 2.4}, "largest_move_of_a_host_atom_angstrom": {"within 5 Å": 0.11, "beyond": 0.06}, "included_correction_for_periodic_images_eV": 0.0, "near_atoms_angstrom": {"As237": [0.0, 0.0, 0.0], "Si3": [2.34, -0.04, -0.12], "Si10": [-0.29, 1.79, 1.56], "Si11": [-0.3, -2.02, 1.26], "O233": [-2.81, -0.3, -0.65], "O232": [2.73, 0.85, -1.39], "O121": [2.9, -1.55, -0.18], "O208": [0.19, 0.01, -3.42], "O120": [3.3, 0.48, 1.09], "Si172": [-2.71, -0.55, -2.25], "N133": [-1.63, -1.82, -2.66], "Si23": [1.52, -2.03, 2.76], "Si4": [-0.3, 3.75, 0.34], "O214": [-2.28, 0.84, -2.95], "Si22": [1.54, 1.98, 2.96], "O230": [1.15, 3.74, -0.46], "Si159": [-0.28, -1.51, -3.69]}}], "higher_forms_with_the_passivant": {"charge 0": {"r²SCAN": [{"eV_higher": 1.64, "net_spin_moment_mu_B": 0, "new_bonds_angstrom": {"Si3–O221": 1.78, "Si10–As237": 2.31, "Si11–As237": 2.33}}]}}, "charges_tried_and_not_held_with_the_passivant": {"r²SCAN": {"+2": "a hole lay in the stack's own filled states, wholly or in part"}}, "run_times": ["r²SCAN relaxation in our DFT code, 10 runs (235 to 236 atoms): 60 to 140 s each on 16 vCPUs (AMD EPYC).", "search of the defect's forms with the learned potential PET-MAD, 2 runs (235 atoms): 201 to 211 s each on 16 vCPUs (AMD EPYC, Intel Xeon).", "r²SCAN single point with a search for lower states in our DFT code, 4 runs (235 to 236 atoms): 84 to 185 s each on 16 vCPUs (AMD EPYC).", "r²SCAN rough single points on the proposed forms in our DFT code, 3 runs (235 atoms): 34 to 65 s each on 16 vCPUs (AMD EPYC).", "HSE06 relaxation in our DFT code, 4 runs (235 to 236 atoms): 206 to 580 s each on 16 vCPUs (AMD EPYC).", "HSE06 single point with a search for lower states in our DFT code, 4 runs (235 to 236 atoms): 29 to 35 s each on one H200.", "HISS single point with a search for lower states in our DFT code, 4 runs (235 to 236 atoms): 45 to 52 s each on one H200.", "TASK single point with a search for lower states in our DFT code, 4 runs (235 to 236 atoms): 90 to 151 s each on 16 vCPUs (AMD EPYC).", "r²SCAN relaxation in our DFT code, 8 runs (235 to 236 atoms): 10 to 20 s each on one H100.", "r²SCAN single point with a search for lower states in our DFT code, 4 runs (235 atoms): 13 to 21 s each on one H100.", "HSE06 relaxation in our DFT code, 3 runs (235 atoms): 17 to 32 s each on one H100.", "HSE06 single point with a search for lower states in our DFT code, 3 runs (235 atoms): 30 to 34 s each on one H100.", "HISS single point with a search for lower states in our DFT code, 3 runs (235 atoms): 45 to 49 s each on one H100.", "TASK single point with a search for lower states in our DFT code, 3 runs (235 atoms): 11 to 14 s each on one H100."]}